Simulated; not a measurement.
{"formula": "Y3Ru2Sn7", "space_group": "Cmmm", "property": "plasma frequency and Fermi velocity", "method": {"name": "r²SCAN", "program": "The DFT code and BoltzTraP2 26.3.1", "known_error": "In our tests on 28 metals, its plasma frequencies missed the measured ones by 13% in the median and were mostly too high, most of all in the magnets Fe and FeSn, at 1.7 and 2.6 times the measured."}, "notes": ["BoltzTraP2 interpolated the bands from 880 irreducible k-points. The sums over the Fermi surface are at 300 K, without spin–orbit coupling. The plasma frequency is Drude's, unscreened. All electrons are taken to have one mean free path λ, which isn't calculated. Correlations that make electrons heavier are left out."], "values": {"plasma_frequency_eV": 3.25, "rms_fermi_velocity_1e5_m_per_s": 4.12, "resistivity_times_mean_free_path_1e-16_ohm_m2": 21.5, "lowest_plasma_frequency_eV": 2.31, "highest_plasma_frequency_eV": 3.92, "resistivity_times_mean_free_path_along_best_axis_1e-16_ohm_m2": 15.4, "resistivity_times_mean_free_path_along_worst_axis_1e-16_ohm_m2": 35.4}, "structure": {"cell": {"a": 4.704, "b": 27.452, "c": 4.514}, "sites": [["Y", "2a", 0, 0, 0], ["Y", "4j", 0, 0.3178, 0.5], ["Ru", "4i", 0, 0.1281, 0], ["Sn", "2c", 0.5, 0, 0.5], ["Sn", "4i", 0, 0.2204, 0], ["Sn", "4i", 0, 0.4116, 0], ["Sn", "4j", 0, 0.0846, 0.5]], "relaxed_in": "r²SCAN", "starting_structure": "a calculated one from the Alexandria database"}, "ground_state": {"method": "r²SCAN", "program": "dft", "energy_above_hull_meV_per_atom": 95, "magnetic_order": "none"}, "notes_on_the_results": {"notes": ["The plasma frequency is 3.92 eV along c, 3.31 along a and 2.31 along b, with a root mean square of 3.25. On their own k-mesh, these sums have 0.58 states per eV and atom at the Fermi level.", "The resistivity times λ is 15.4 × 10⁻¹⁶ Ω m² along c, 21.4 along a and 35.4 along b, with a harmonic mean of 21.5."]}, "run_times": {"this_property": ["r²SCAN single point with band energies, 7 runs (12 atoms, 144 k-points): from 11 s (bands at 60 k-points) to 46 s (bands at 345 k-points) on 16 vCPUs (Intel Xeon), summing to 3.2 min.", "BoltzTraP2, band interpolation and Boltzmann transport, 4 runs (12 atoms, 6 bands): from 3 s (60 irreducible k-points) to 6 s (880 irreducible k-points) on 4 vCPUs (Intel Xeon), summing to 15 s.", "Together these used 53 vCPU-minutes."]}}